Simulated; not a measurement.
{"material": "amorphous SiO₂/largely crystalline HfO₂ with an oxide layer of Ge, at 3.6×10¹⁴ cations/cm²", "family": "thinner and thicker dipole layers between amorphous silica and largely crystalline hafnia", "design": {"dopant": "Ge", "codopant": null, "share": 50, "cations": 4}, "added_cations_1e14_per_cm2": {"Ge": 3.63}, "method": "Learned potentials made this structure. NEP89 quenched the two films, and PET-MAD relaxed them, and then, with every mass set to 25 u, melted the middle of the stack at 5000 K, held it at 3200 K for 4.5 ps, cooled it to 1400 K in 9 ps and then to 100 K, and relaxed it. r²SCAN at 500 eV (PAW, Γ point, dipole correction) then relaxed it for up to 12 steps, towards 0.12 eV/Å. Atoms tagged 0 stayed where the potentials put them, and those tagged 2 moved as one body. The undoped stacks' and crystalline oxides' values were calculated beforehand in the DFT code, with the same PAW files. A threshold shift is the vacuum step of a blank, which is the same stack with a layer of HfO₂, less this stack's. The blank's layer has as many cations as this one. What HSE06 adds to the blank is taken from a blank with eight. No cell was tested for whether bonds still join the silica to the hafnia.", "check_against_measurements": "At this dose the method failed its check. With La, Al and Y, mean shifts from the blank were 0.165 V off, where predicting no shift gives 0.166, though the three came out in the measured order. From the stack with no layer, which wasn't the check's zero, they were 0.05 V off. The measured values were interpolated or scaled from other doses, and the other elements and quantities are unchecked at this one. No measured shift was compared for Ge.", "limits": "There is no silicon channel, gate metal or fixed charge, and the layer was put at the interface by hand. The potentials have no explicit long-range electrostatics. PET-MAD's energies favour large dipoles more than r²SCAN's do, so it probably exaggerates differences between layers. The slab's free faces can set its gap. The melt's height is fixed by an assumed volume for each oxide, which the added thickness mostly repeats.", "note": "This is one small glass. Its step scatters from glass to glass by 0.6 to 1.2 V, depending on the layer, so only the mean of many is a prediction. A state's shares are as the DFT code divides it among the atoms, and another division would give other shares.", "zero_of_the_shifts": "The blank only adds HfO₂ to HfO₂, which should shift nothing, yet its vacuum step lies 0.21 ± 0.05 V from that of the stack with no layer, for an unknown cause. So the zero of these shifts is unsure by about that much, and those from the blank were mostly more negative than the measured ones.", "threshold_shift_of_all_cells_V": {"mean": 0.013, "standard_error": 0.075, "cells": 125, "mean_from_the_stack_with_no_layer": 0.232}, "r2SCAN": {"vacuum_step_hafnia_less_silica_eV": -0.795, "slab_gap_eV": 3.911, "highest_filled_state_shares": {"O": 0.94, "Si": 0.0, "Hf": 0.06, "Ge": 0.0}, "lowest_empty_state_shares": {"O": 0.45, "Si": 0.0, "Hf": 0.39, "Ge": 0.16}, "threshold_shift_V": -0.593, "largest_force_left_eV_per_angstrom": 0.174, "dopants": {"Ge": {"effective_coordination_number": 4.08, "oxygen_bond_angstrom": 1.768, "share_of_its_oxygens_on_Si": 0.38, "share_of_its_oxygens_on_Hf": 0.56}}, "Si_O_Si_bridges": 44, "oxygens_on_one_Si": 8, "O_O_bonds": 0}, "structure_from_the_learned_potentials": {"cell_angstrom": [10.5, 10.5, 28.0], "elements": "O O Si O Si O O O O O Si Si O O O O O O O Si O O Si O O O O O Si O O O O Si O Si O Si O O Si O O O Si O O O Si O Si Si Si Si Si O O O O O O O O O Si Si Si Si O Si O Si O O O Hf O O O O O O O Hf Hf O O O O O Hf Hf O O O O O O Hf Hf O O Hf O Hf O O Hf Hf O Hf Hf O O Hf O Hf O O Hf O O O O O O Hf O Hf O O Hf O O O Hf O Hf Hf O O Hf Hf O Ge Ge O O O O Ge O O O Ge O", "tags": "111011001000011111000100110010101011101010011011010000000011000001111111212212121112222111212211112111111221122112221222212122221122111211222112111111111111", "positions_angstrom": [[9.721, 3.251, 13.226], [10.16, 4.69, 9.551], [2.146, 0.564, 9.621], [2.556, 7.418, 8.801], [0.866, 10.467, 12.305], [2.133, 0.219, 16.414], [2.048, 0.667, 7.974], [3.734, 3.728, 6.041], [1.928, 9.463, 9.822], [0.396, 8.59, 7.757], [4.088, 7.032, 8.451], [5.14, 9.681, 6.922], [4.251, 5.845, 7.363], [0.658, 8.858, 12.394], [4.46, 0.076, 11.503], [7.424, 4.164, 12.575], [0.103, 7.367, 9.933], [2.249, 3.707, 12.412], [7.866, 5.01, 7.652], [4.957, 4.532, 6.725], [5.914, 10.472, 8.123], [8.168, 0.05, 9.453], [1.022, 4.642, 8.614], [4.654, 8.32, 7.661], [6.147, 1.657, 10.275], [6.312, 8.995, 10.314], [7.579, 8.41, 7.952], [7.849, 2.363, 8.391], [9.022, 1.887, 12.67], [9.134, 9.117, 5.88], [9.979, 0.612, 12.808], [1.551, 3.405, 7.703], [7.013, 4.327, 10.0], [1.189, 8.236, 9.105], [7.81, 1.524, 13.72], [10.032, 5.984, 10.534], [4.55, 8.139, 12.041], [7.139, 3.821, 8.471], [3.272, 5.978, 11.81], [9.204, 5.132, 5.509], [2.064, 4.995, 11.456], [6.347, 9.361, 5.846], [3.873, 10.435, 6.249], [2.122, 4.772, 9.831], [5.506, 9.379, 11.685], [7.524, 7.031, 5.765], [6.01, 6.042, 11.874], [1.191, 0.888, 10.937], [2.306, 0.413, 6.391], [3.438, 1.56, 9.825], [7.704, 5.474, 6.103], [7.001, 9.549, 8.947], [0.225, 5.644, 5.896], [2.143, 3.384, 6.161], [7.676, 8.526, 6.327], [5.615, 3.677, 7.942], [6.231, 4.824, 5.697], [2.024, 1.841, 5.657], [4.846, 6.642, 9.781], [8.599, 2.044, 11.097], [0.423, 7.21, 5.44], [0.58, 5.734, 7.49], [1.295, 9.807, 5.725], [1.266, 4.502, 5.332], [0.193, 8.676, 6.165], [4.644, 6.689, 11.382], [7.24, 5.164, 11.346], [7.718, 1.559, 9.841], [8.542, 6.143, 11.082], [3.609, 3.282, 13.222], [4.554, 2.635, 12.088], [4.664, 1.543, 10.891], [9.248, 6.912, 20.834], [10.347, 8.011, 15.426], [7.498, 9.665, 22.607], [5.751, 8.376, 22.227], [5.355, 3.122, 16.993], [2.253, 4.392, 20.644], [5.154, 5.664, 16.825], [4.002, 1.982, 22.666], [8.096, 9.13, 14.793], [3.979, 0.336, 18.973], [7.634, 3.414, 18.128], [9.255, 3.133, 22.232], [0.5, 0.548, 21.133], [5.756, 4.384, 20.647], [0.504, 1.982, 22.661], [7.316, 0.372, 18.954], [0.707, 0.345, 18.988], [7.744, 3.95, 15.3], [9.249, 8.377, 22.226], [9.268, 0.501, 18.473], [3.996, 9.666, 22.602], [7.5, 7.224, 22.654], [2.562, 5.511, 16.921], [1.462, 6.27, 14.622], [6.73, 8.277, 17.523], [4.2, 9.068, 16.98], [7.5, 5.793, 21.127], [7.258, 2.417, 16.368], [9.406, 9.383, 17.55], [2.345, 3.035, 17.043], [5.567, 9.52, 18.53], [0.235, 3.052, 18.534], [2.382, 9.872, 18.183], [3.997, 7.226, 22.653], [4.0, 4.422, 22.599], [3.886, 4.117, 16.013], [0.182, 7.292, 13.624], [0.496, 9.667, 22.598], [3.999, 5.795, 21.127], [3.864, 7.19, 17.512], [7.454, 5.725, 19.022], [7.504, 1.98, 22.668], [4.001, 0.548, 21.139], [0.502, 4.423, 22.595], [2.036, 4.306, 18.613], [5.754, 9.635, 20.649], [2.251, 6.915, 20.829], [5.755, 3.13, 22.234], [2.253, 1.662, 20.845], [10.354, 4.466, 16.52], [5.75, 6.908, 20.837], [9.097, 6.08, 13.893], [2.248, 9.638, 20.644], [9.252, 4.387, 20.644], [2.253, 3.134, 22.23], [5.753, 1.659, 20.852], [0.726, 6.54, 16.515], [4.255, 4.481, 14.095], [9.251, 1.663, 20.848], [7.502, 0.545, 21.14], [0.584, 5.649, 18.934], [0.641, 2.095, 15.143], [2.039, 0.306, 13.405], [2.249, 8.378, 22.223], [9.244, 6.469, 17.233], [5.904, 4.6, 18.456], [0.499, 5.797, 21.122], [7.505, 4.421, 22.602], [9.244, 9.638, 20.647], [9.211, 4.781, 18.403], [8.393, 8.158, 16.499], [0.501, 7.227, 22.649], [7.166, 10.472, 14.309], [8.581, 4.44, 13.862], [6.471, 9.786, 12.874], [6.426, 0.685, 15.737], [9.207, 1.742, 16.854], [0.604, 5.724, 11.8], [2.056, 1.1, 14.944], [4.299, 7.985, 19.193], [3.946, 5.144, 19.015], [3.344, 2.325, 14.577], [0.359, 2.777, 16.721], [1.883, 7.91, 17.595]]}, "structure_after_r2SCAN": {"cell_angstrom": [10.5, 10.5, 28.0], "elements": "O O Si O Si O O O O O Si Si O O O O O O O Si O O Si O O O O O Si O O O O Si O Si O Si O O Si O O O Si O O O Si O Si Si Si Si Si O O O O O O O O O Si Si Si Si O Si O Si O O O Hf O O O O O O O Hf Hf O O O O O Hf Hf O O O O O O Hf Hf O O Hf O Hf O O Hf Hf O Hf Hf O O Hf O Hf O O Hf O O O O O O Hf O Hf O O Hf O O O Hf O Hf Hf O O Hf Hf O Ge Ge O O O O Ge O O O Ge O", "tags": "111011001000011111000100110010101011101010011011010000000011000001111111212212121112222111212211112111111221122112221222212122221122111211222112111111111111", "positions_angstrom": [[9.96, 3.307, 13.026], [10.17, 4.655, 9.546], [2.275, 0.55, 9.578], [2.556, 7.418, 8.801], [1.1, 10.529, 12.242], [2.677, 0.476, 16.251], [2.048, 0.667, 7.974], [3.734, 3.728, 6.041], [1.948, 9.471, 9.789], [0.396, 8.59, 7.757], [4.088, 7.032, 8.451], [5.14, 9.681, 6.922], [4.251, 5.845, 7.363], [0.826, 8.94, 12.17], [4.58, 0.176, 11.596], [7.592, 4.249, 12.683], [0.112, 7.346, 9.919], [2.452, 3.748, 12.367], [7.866, 5.01, 7.652], [4.957, 4.532, 6.725], [5.914, 10.472, 8.123], [8.265, 0.006, 9.334], [1.022, 4.642, 8.614], [4.654, 8.32, 7.661], [6.34, 1.526, 10.28], [6.407, 9.09, 10.397], [7.579, 8.41, 7.952], [7.849, 2.363, 8.391], [9.248, 1.914, 12.583], [9.134, 9.117, 5.88], [10.248, 0.689, 12.806], [1.551, 3.405, 7.703], [7.071, 4.282, 10.03], [1.189, 8.236, 9.105], [8.018, 1.532, 13.611], [10.07, 5.955, 10.52], [4.662, 8.17, 12.061], [7.139, 3.821, 8.471], [3.306, 6.083, 11.694], [9.204, 5.132, 5.509], [2.157, 5.014, 11.416], [6.347, 9.361, 5.846], [3.873, 10.435, 6.249], [2.154, 4.772, 9.792], [5.596, 9.449, 11.789], [7.524, 7.031, 5.765], [6.056, 6.01, 11.84], [1.423, 0.993, 10.907], [2.306, 0.413, 6.391], [3.666, 1.408, 9.653], [7.704, 5.474, 6.103], [7.001, 9.549, 8.947], [0.225, 5.644, 5.896], [2.143, 3.384, 6.161], [7.676, 8.526, 6.327], [5.615, 3.677, 7.942], [6.231, 4.824, 5.697], [2.024, 1.841, 5.657], [4.927, 6.726, 9.754], [8.812, 1.995, 11.006], [0.423, 7.21, 5.44], [0.58, 5.734, 7.49], [1.295, 9.807, 5.725], [1.266, 4.502, 5.332], [0.193, 8.676, 6.165], [4.726, 6.736, 11.358], [7.308, 5.134, 11.378], [7.875, 1.507, 9.792], [8.591, 6.125, 11.081], [3.918, 3.353, 12.995], [4.729, 2.855, 11.696], [4.824, 1.536, 10.778], [10.07, 7.383, 20.408], [10.859, 8.22, 15.171], [8.32, 10.135, 22.181], [6.573, 8.846, 21.802], [6.14, 3.333, 16.859], [3.074, 4.863, 20.218], [6.0, 5.864, 16.36], [4.824, 2.453, 22.24], [8.544, 9.136, 14.511], [4.826, 0.771, 18.538], [8.421, 3.658, 18.084], [10.076, 3.604, 21.806], [1.322, 1.019, 20.707], [6.578, 4.854, 20.221], [1.326, 2.453, 22.235], [8.097, 0.864, 18.436], [1.493, 0.582, 18.598], [8.438, 3.878, 15.346], [10.071, 8.847, 21.8], [10.092, 0.389, 18.143], [4.817, 10.137, 22.176], [8.321, 7.695, 22.228], [3.424, 5.834, 16.467], [1.906, 6.473, 14.251], [7.091, 8.284, 17.12], [4.905, 9.504, 16.493], [8.322, 6.264, 20.701], [8.011, 2.401, 16.563], [9.802, 9.242, 17.332], [3.23, 3.322, 16.774], [6.346, 10.018, 17.955], [1.173, 3.39, 18.338], [3.268, 10.055, 17.942], [4.819, 7.697, 22.227], [4.822, 4.892, 22.173], [4.707, 4.342, 15.735], [0.455, 7.394, 13.41], [1.317, 10.138, 22.172], [4.82, 6.266, 20.701], [4.787, 7.558, 17.05], [8.284, 6.09, 18.601], [8.326, 2.451, 22.242], [4.822, 1.019, 20.714], [1.324, 4.894, 22.169], [2.855, 4.739, 18.202], [6.576, 10.105, 20.223], [3.072, 7.385, 20.404], [6.576, 3.601, 21.808], [3.075, 2.133, 20.419], [11.274, 4.652, 16.295], [6.572, 7.379, 20.411], [9.362, 6.183, 13.901], [3.069, 10.109, 20.218], [10.074, 4.858, 20.218], [3.075, 3.605, 21.804], [6.575, 2.13, 20.426], [1.47, 6.823, 16.185], [4.614, 4.571, 13.788], [10.072, 2.134, 20.422], [8.323, 1.016, 20.714], [1.376, 6.056, 18.522], [1.368, 2.385, 14.899], [2.309, 0.197, 13.316], [3.071, 8.849, 21.797], [9.968, 6.538, 16.801], [6.729, 4.951, 18.098], [1.321, 6.268, 20.696], [8.326, 4.891, 22.176], [10.066, 10.108, 20.221], [10.044, 4.969, 18.069], [8.848, 8.054, 16.17], [1.322, 7.698, 22.223], [7.503, 10.482, 14.303], [8.931, 4.504, 13.814], [6.448, 9.809, 13.089], [7.132, 0.594, 15.948], [10.081, 1.912, 16.755], [0.676, 5.7, 11.751], [2.614, 1.18, 14.705], [4.889, 8.591, 18.723], [4.794, 5.727, 18.597], [3.974, 2.219, 14.185], [1.216, 2.946, 16.548], [2.73, 8.175, 17.133]]}, "run_times": ["melt and quench of 2 cells with the learned potential PET-MAD, 64 runs (156 atoms): 2,518 to 5,607 s each on 4 vCPUs (AMD EPYC, Intel Xeon).", "r²SCAN relaxation, 128 runs (156 atoms): 89 to 1,239 s each on 16 vCPUs (AMD EPYC, Intel Xeon).", "HSE06 single point, 3 runs (156 atoms): 444 to 1,556 s each on 16 vCPUs (AMD EPYC, Intel Xeon)."]}